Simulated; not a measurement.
{"formula": "Ba2Sn2S5", "space_group": "C2/m", "property": "optical response and colour of a metal", "method": {"name": "r²SCAN+rVV10", "program": "dft", "known_error": "In our tests on 21 metals, its reflectance near 633 nm missed the measured one by 4 percentage points in the median, but by 19 to 28 in copper, TiN and AuAl₂, and in an earlier test by 38 in VN."}, "notes": ["The spectrum is that of independent particles, without local fields or spin–orbit coupling. The free electrons' damping isn't calculated, but taken as 0.1 eV. The transitions between bands are smeared by 0.1 eV, and their lifetimes, which would smooth peaks and dips, are left out."], "caution": "Some of these results are doubtful; see the notes after them.", "structure": {"cell": {"a": 14.063, "b": 5.562, "c": 7.125, "beta": 114.45}, "sites": [["Ba", "4i", 0.3924, 0, 0.6873], ["Sn", "4i", 0.1513, 0, 0.8757], ["S", "2a", 0, 0, 0], ["S", "4i", 0.1514, 0, 0.5348], ["S", "4i", 0.3473, 0, 0.1098]], "relaxed_in": "r²SCAN+rVV10", "starting_structure": "a calculated one from the Alexandria database"}, "values": {"unscreened_plasma_energy_of_free_electrons_eV": null, "polarisation_of_plasmon_and_onset": "none, as they are those of the mean ε", "lowest_plasmon_eV": null, "interband_onset_eV": 0.78, "reflectance_percent": {"450 nm": 22, "550 nm": 41, "633 nm": 45, "650 nm": 45}, "permittivity_at_633_nm": {"ε1": 1.6, "ε2": 6.2}, "dip_in_reflectance": {"wavelength_nm": 390, "reflectance_percent": 20}, "interband_ε2": {"0.5 eV": 0.0, "0.75 eV": 0.47, "1 eV": 6.6, "1.25 eV": 9.3, "1.5 eV": 16, "2 eV": 5.6, "3 eV": 3.3, "5 eV": 6.7}, "colour_CIELAB": {"L*": 69, "a*": 0, "b*": 25, "C*": 25}, "sunlight_absorbed_by_an_opaque_piece_percent": 65, "daylight_through_a_10_nm_film_percent": 55, "width_of_hyperbolic_range_eV": 0.54, "absorption_of_a_small_sphere_in_water_um2_per_um3": {"400 to 700 nm": 17, "700 to 1350 nm": 2.0}, "mean_interband_ε2_from_800_to_2500_nm": 6.6}, "ground_state": {"method": "r²SCAN+rVV10", "program": "dft", "energy_above_hull_meV_per_atom": 115, "magnetic_order": "none"}, "notes_on_the_results": {"notes": ["A reflectance is a flat surface's at normal incidence, and the colour is that of its mirror reflection in daylight. They and ε are means over polarisations. The film is free-standing, and the sunlight is AM1.5G. The sphere is far smaller than the wavelength, and a value for a range is a mean over photon energy. The dip is the lowest clear local minimum from 390 to 750 nm, and its place is only rough.", "The crystal is so anisotropic that the film is calculated from the whole tensor of ε, and not from its mean. The film's value is the daylight that passes through flat grains which are much wider than the wavelength, averaged over all their orientations, for unpolarised light that falls face on. A single crystal 10 nm thick would pass 40 to 68%, depending on its orientation. A film whose grains are far smaller than its thickness would pass 55%, by Bruggeman's effective medium. We haven't tested either model of the grains against a measured film, and grains of a size between them can give a value outside both.", "In this method it is a semimetal, whose few free carriers depend on how the Fermi level is smeared. Their plasma energy comes out about 0.2 eV (0.3 along b, 0.2 at 5° from a and 0.1 nearly perpendicular to the ab plane), which is too rough to count as a value, and the plasmon gets none either.", "Up to 8 eV, the mean ε₂ of the transitions between bands has local peaks of 16 at 1.5 eV and 7.1 at 4.8 eV. It first reaches 1 at 0.78 eV.", "At 633 nm, by axis, ε is −13 + 8.5i at 20° from a, 8.1 + 1.9i at 45° from c and 9.6 + 8.3i along b. Depending on the polarisation, the reflectance runs from 24 to 76%, a contrast of 52 points.", "Between 0.5 and 5 eV, a small sphere of it in water absorbs with its most prominent peak at 2.31 eV, where its cross-section for each volume is 41 μm² per μm³ and ε is −3.2 + 2.3i for the polarisation that absorbs most. The sphere's plasmon needs ε₁ near −3.5 and a small ε₂.", "From 1.83 eV to 2.37 eV the crystal is hyperbolic: ε₁ is negative for one polarisation and positive for another, and in both larger in size than ε₂. The loss matters least at 2.16 eV, where ε is −6.7 + 3.5i at 21° from a and 7.8 + 2.2i at 46° from c. Its lower end is set by the negative ε₁, and just beyond it ε is −18 + 19i at 20° from a. Its upper end is set by the negative ε₁, and just beyond it ε is −2.1 + 2.1i at 19° from a.", "The remaining notes are on the crystal's structure and ground state.", "The ground state's bands, in r²SCAN+rVV10, touch or overlap only slightly, and that functional can close a real gap."]}, "run_times": {"this_property": ["r²SCAN+rVV10 single point with independent-particle optics (9 atoms, 135 k-points, 119 bands, k·p interpolation between the k-points): 71 s on 4 vCPUs (AMD EPYC)."]}}